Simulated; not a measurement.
{"formula": "MgTe0.489Se0.511", "space_group": "F-43m", "property": "random alloy", "of": {"alloy": "MgTe1-xSex", "x": 0.511}, "method": {"name": "r²SCAN+rVV10 on a special quasirandom cell of 90 atoms, at 0 K and without the entropy of mixing; the gap is HSE06's without spin–orbit coupling, self-consistent on one k-point, plus what a dense mesh adds in the end members, and with degenerate band edges averaged", "program": "The DFT code, and icet 4.0 for the arrangement", "known_error": "In our tests on 14 alloys of tetrahedral semiconductors, the gap (with spin–orbit coupling, where that was calculated) was on average 0.2 eV narrower than the measured one (mostly at low temperature); outside the nitrides the bowing was on average 0.1 eV off, and usually too small; and six alloys' interaction parameters lay on average 0.03 eV from those fitted to phase diagrams, usually above."}, "notes": ["The distances are means over each shared site's 4 nearest atoms.", "The formation energy is relative to hcp Mg, trigonal Te and trigonal Se."], "structure": {"cell": {"a": 6.173}, "sites": [["Mg", "4a", 0, 0, 0], [{"Te": 0.489, "Se": 0.511}, "4c", 0.25, 0.25, 0.25]], "relaxed_in": "r²SCAN+rVV10", "starting_structure": "one between the relaxed MgTe and MgSe, both begun in the structure of MgTe, which is a calculated one from the Open Quantum Materials Database"}, "values": {"band_gap_eV": 3.09, "band_gap_with_spin_orbit_eV": 2.9, "gap_type": "direct", "valence_top_at": "Γ", "conduction_bottom_at": "Γ", "bowing_at_this_x_eV": 1.66, "end_members_gaps_in_this_structure_eV": {"MgTe": 3.33, "MgSe": 3.67}, "mixing_energy_meV_per_atom": 15.6, "interaction_parameter_eV_per_shared_site": 0.125, "formation_energy_eV_per_atom": -1.228, "density_g_per_cm3": 3.59, "volume_Å3_per_atom": 29.4, "volume_above_vegards_law_percent": -0.3, "mean_nearest_neighbour_distances_Å": {"Mg–Te": 2.77, "Mg–Se": 2.59}}, "ground_state": {"method": "r²SCAN+rVV10", "program": "dft", "energy_above_hull_meV_per_atom": 28}, "notes_on_the_results": {"notes": ["The gap with spin–orbit coupling is HSE06's, less the 0.19 eV that the coupling takes from r²SCAN+rVV10's gap in this cell.", "Among measured and predicted phases the hull is of MgSe (Fm-3m) and MgTe (P6_3mc), and lies 12 meV per atom below the end members in this structure, from which the mixing energy is taken.", "The structure is the supercell's average, in MgTe's symmetry, and the atoms lie up to 0.33 Å from its sites. A learned potential took the relaxation's first steps, and DFT finished it."]}, "run_times": {"this_property": ["r²SCAN+rVV10 single point, 3 runs (2 atoms): from 2 s (5×5×5 k-mesh) to 6 s (8×8×8 k-mesh) on 4 vCPUs, summing to 12 s.", "r²SCAN+rVV10 relaxation (2 atoms, 5×5×5 k-mesh, 4 steps): 3 s on 4 vCPUs (Intel Xeon 6975P-C).", "r²SCAN+rVV10 single point with band energies, 2 runs (2 atoms, 5×5×5 k-mesh): 2 s (bands at 47 k-points) and 2 s (bands at 11 k-points) on 4 vCPUs (AMD EPYC).", "r²SCAN+rVV10+SOC single point with band energies, 2 runs (2 atoms, 5×5×5 k-mesh): 3 s (bands at 8 k-points) and 3 s (with a search for the band edges over many further k-points) on 4 vCPUs (AMD EPYC).", "The learned potential PET-MAD, first guess at the structure, which DFT may not use (2 atoms): 12 s on 4 vCPUs (AMD EPYC).", "r²SCAN+rVV10 single point, 4 runs (2 atoms): from 4 s (9×9×9 k-mesh) to 10 s (360 k-points) on 4 vCPUs, summing to 27 s.", "r²SCAN+rVV10 relaxation (2 atoms, 6×6×6 k-mesh, 4 steps): 5 s on 4 vCPUs (Intel Xeon).", "r²SCAN+rVV10 relaxation (90 atoms, 2×2×2 k-mesh, 4 steps): 2.5 min on 16 vCPUs (Intel Xeon).", "r²SCAN+rVV10 single point with band energies, 4 runs (2 atoms): from 3 s (6×6×6 k-mesh, bands at 2 k-points) to 5 s (45 k-points, bands at 3 k-points) on 4 vCPUs (Intel Xeon), summing to 16 s.", "r²SCAN+rVV10 single point with band energies (90 atoms, 1 k-point, bands at 1 k-point): 35 s on 16 vCPUs (Intel Xeon).", "The learned potential PET-MAD, relaxations of the shaken end members, with the choice of their supercell (90 atoms): 52 s on 4 vCPUs (AMD EPYC).", "HSE06 single point with band energies, 4 runs (2 atoms, bands at 3 k-points): from 6 s (4×4×4 k-mesh) to 11 s (45 k-points) on 16 vCPUs (Intel Xeon), summing to 32 s.", "icet and the learned potential PET-MAD, search for a special quasirandom structure, and its relaxation to start DFT from (90 atoms): 55 s on 4 vCPUs (AMD EPYC).", "r²SCAN+rVV10+SOC single point with band energies, 2 runs (2 atoms, 45 k-points, bands at 3 k-points): 7 to 8 s each on 4 vCPUs (Intel Xeon).", "r²SCAN+rVV10+SOC single point with band energies (90 atoms, 1 k-point, bands at 1 k-point): 2.6 min on 16 vCPUs (Intel Xeon).", "HSE06 single point with unfolded bands (90 atoms, 1 k-point, bands at 1 k-point): 15 min on 32 vCPUs (Intel Xeon).", "Together these used 10 vCPU-hours.", "Of these, the runs added for a random alloy's supercell (methods run: r²SCAN+rVV10, a learned potential, HSE06, r²SCAN+rVV10+SOC) used 10 vCPU-hours.", "A calculation may also rest on runs that weren't added for it.", "Its runs, timed or not, include those on its pure end members."]}}